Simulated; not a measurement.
{"formula": "As2Te3", "space_group": "C2/m", "property": "relaxed structure and ground state", "method": {"name": "r²SCAN+D4", "program": "dft", "in_general": "The crystal is relaxed with density functional theory in a plane-wave PAW code, using r²SCAN+D4, with spin. That is r²SCAN, a meta-GGA functional, with the D4 correction for dispersion forces. DFT starts from a learned potential's guess (PET-MAD or PET-OMat) where that lies near the starting structure, and from the starting structure too where the guess goes far. A few collinear magnetic orders are tried wherever a moment survives, and the relaxation keeps the starting symmetry unless such an order lowers it. All this is at 0 K, for perfectly ordered crystals, without zero-point energy, spin–orbit coupling or a Hubbard U. D4 adds an attraction between pairs of atoms, whose strength goes by their elements, their numbers of neighbours and their estimated charges, and a term for triples. For many elements the pairs' strength can change abruptly with the number of neighbours, which put steps of up to 40 meV per atom in the energies of their measured crystals as we scaled the cells. Such steps turned up with Be, Na, Mg, K, Ca, Cr, Mn, Fe, Co, Ni, Rb, Sr, Tc, Ru, Pd, In, Sn, Cs, Ba, Eu, Re, Os, Tl and Pb, though seldom with some of them. Smaller ones, of up to about 7 meV per atom, also turned up with some of the other elements, most often Mo and W.", "caveats": ["Spin–orbit coupling, which is left out, may narrow or close this gap. In our tests on 257 tellurides, pooled over methods from PBE and r²SCAN to hybrids and G₀W₀, it took 0.2 eV off the gap in the median, and up to 0.6."]}, "values": {"volume_Å3_per_atom": 29.57, "density_g_per_cm3": 5.98, "formation_energy_eV_per_atom": -0.003, "band_gap_eV": 0.54, "least_direct_gap_eV": 0.65, "magnetic_order": "none"}, "structure": {"cell": {"a": 14.699, "b": 4.021, "c": 10.038, "beta": 94.68}, "sites": [["As", "4i", 0.1188, 0, 0.437], ["As", "4i", 0.2943, 0, 0.8587], ["Te", "4i", 0.1292, 0, 0.9689], ["Te", "4i", 0.2785, 0, 0.3352], ["Te", "4i", 0.4637, 0, 0.7119]], "relaxed_in": "r²SCAN+D4", "starting_structure": "a measured one from the Crystallography Open Database", "before_relaxation": {"space_group": "C2/m", "cell": {"a": 14.337, "b": 4.015, "c": 9.887, "beta": 95.06}, "sites": [["As", "4i", 0.1129, 0, 0.4404], ["As", "4i", 0.299, 0, 0.8592], ["Te", "4i", 0.1253, 0, 0.9637], ["Te", "4i", 0.278, 0, 0.3406], ["Te", "4i", 0.4711, 0, 0.7116]]}}, "measured": ["Measured at 300 K: a = 14.337 Å, b = 4.015 Å, c = 9.887 Å and β = 95.06° (Morin et al., Inorganic Chemistry 54, 9936, 2015; COD 9017478). The relaxed volume is 4.3% larger. In the measured cell, the relaxed fractional coordinates put every atom within 0.11 Å of its measured place."], "notes_on_the_results": {"notes": ["Relaxed As₂Te₃: space group C2/m, 10 atoms in the primitive cell, 29.57 Å³ per atom, 5.98 g/cm³", "Neighbours: As1 has 3 Te (1 at 2.64 and 2 at 2.73 Å). As2 has 6 Te at 2.75 to 3.00 Å. Te1 has 3 As (1 at 2.75 and 2 at 2.83 Å). Te2 has 3 As (1 at 2.64 and 2 at 2.94 Å). Te3 has 3 As (2 at 2.73 and 1 at 3.00 Å).", "The strongest bonds, judged by their lengths, form chains, and the shortest contact between those is As–Te at 3.31 Å.", "DFT ends in this structure both from the starting structure and from a learned potential's guess.", "Formation energy: −0.003 eV per atom, from grey As (space group R-3m) and trigonal Te (space group P3_121).", "Magnetism: no moments survive from a start with parallel spins.", "Band gap (r²SCAN+D4): 0.54 eV, indirect, from a point near k = (1, 0.19, 0) to the zone-boundary point k = (1, 0, −0.5). The least direct gap is 0.65 eV, at a point near k = (0.03, 0, 0.31). Spin–orbit coupling, which is left out, may narrow or close this gap. In our tests on 257 tellurides, pooled over methods from PBE and r²SCAN to hybrids and G₀W₀, it took 0.2 eV off the gap in the median, and up to 0.6. Here k is in the reciprocal axes of the conventional cell."]}, "run_times": {"this_calculation": ["r²SCAN+D4 single point, 2 runs (10 atoms, spin-polarised): 11 s (36 k-points) and 18 s (40 k-points) on 4 vCPUs.", "r²SCAN+D4 relaxation, 2 runs (10 atoms): 8 s (36 k-points, 7 steps) and 21 s (81 k-points, 10 steps) on 16 vCPUs (AMD EPYC).", "r²SCAN+D4 relaxation (10 atoms, 40 k-points, 6 steps): 18 s on 4 vCPUs (Intel Xeon 6975P-C).", "r²SCAN+D4 relaxation (10 atoms, 120 k-points, 6 steps): 3 s on one H100 GPU.", "r²SCAN+D4 single point with band energies, 4 runs (10 atoms, 96 k-points): from 14 s (bands at 26 k-points) to 35 s (bands at 86 k-points) on 4 vCPUs (Intel Xeon), summing to 1.7 min.", "Together these used 18 vCPU-minutes and 3 s of an H100."]}}